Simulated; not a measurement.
{"material": "Fm-3m Cu(100) on P4/nmm ZrSiSe(001)", "family": "joints between two conductors", "design": {"substrate": "ZrSiSe", "film": "Cu", "fit": 1}, "method": "One abrupt interface between two stoichiometric slabs in vacuum, at 0 K, with the film strained to the substrate. Indices are on the axes of each space group's standard setting. Each crystal was relaxed beforehand in r²SCAN+rVV10 in VASP. The learned potential PET-MAD ranked its faces and endings, and with D3 chose the arrangement, and but for magnetic metals and some other magnets set the film's thinning and inner displacements and each slab's far face, which DFT holds as they are. r²SCAN+rVV10 in our DFT code (PAW, 480 eV, dipole correction) relaxed up to 6 Å on each side of the interface, and the same atoms of each slab alone, for up to three pairs of endings. The values are those of the pair with the highest work of separation less the cost of its two cuts, which is the potential's less what the bare slabs gain in DFT.", "check_against_measurements": {"summary": "The works were compared with published values for 30 pairs. The 6 pairs of solid elements, whose values rest on estimated surface energies, were 0.27 J/m² off (root mean square), but the 24 of a metal on a carbide, nitride or boride, mostly measured as liquid drops and then raised by 28% (the median by which the solid metals' calculated surface energies exceed their liquids' measured surface tensions), were 1.3 J/m² too high on average, and their differences hardly beat predicting none (1.15 against 1.26 J/m²). The work functions of 41 faces, nearly all of elements, were 0.31 eV off, and 0.11 eV too low on average. Works between other compounds, and the distance, are unchecked. About a fifth of the library was added after this comparison: most of its magnets, ordered alloys and semimetals, every crystal of over 24 atoms, and those with Pr, Nd or a noble gas.", "properties": {"work of separation": {"bar": "missed, with an error in a change of 1.18 J/m², against a bar of 0.45 and 1.44 for predicting no change", "least_change_taken_as_resolved": "1.45 J/m²"}, "contact potential": {"bar": "missed, with an error in a change of 0.41 eV, against a bar of 0.30 and 0.82 for predicting no change", "least_change_taken_as_resolved": "0.45 eV"}}}, "warnings": ["Nothing tests how far the two crystals would react in time, or whether this interface could be grown. Other faces, endings or oxygen contents can give very different values."], "caution": "Some of these results are doubtful; see the notes after them.", "substrate": {"formula": "ZrSiSe", "space_group": "P4/nmm", "lattice_lengths_A": [3.61, 3.61, 8.538], "face": "(001)", "cells_in_the_ending": 1, "outer_planes_before_relaxing": "Se, Zr at 1.0 Å", "on_the_relaxed_bare_face": "each element's outermost atom lies at a depth of 0.0 Å for Se, 1.1 Å for Zr and 3.3 Å for Si", "bare_work_function_eV": 4.89}, "film": {"formula": "Cu", "space_group": "Fm-3m", "lattice_lengths_A": [3.569, 3.569, 3.569], "face": "(100)", "cells_in_the_ending": 1, "outer_planes_before_relaxing": "Cu, Cu at 1.8 Å", "note": "The lattice lengths are the unstrained crystal's, and the bare levels the strained film's.", "bare_work_function_eV": 4.6}, "fit": "2 cells of Cu(100) on 1 of ZrSiSe(001), with [010] along [100], in 13.0 Å² and 26 atoms; the film is strained by +1.1% and +1.1% in the plane and −1.6% along its normal", "values": {"work_of_separation_J_per_m2": 1.31, "shortest_distance_across_A": 2.47, "contact_potential_eV": -0.3}, "standard_errors": {}, "definitions": {"work_of_separation_J_per_m2": "The energy to part the interface into two relaxed slabs, with the film still strained.", "shortest_distance_across_A": "The shortest distance between an atom of the substrate and one of the film.", "contact_potential_eV": "The film's work function less the substrate's, on the bare faces that join."}, "search": ["the learned potential PET-MAD, with D3's dispersion, relaxed 32 placings, and has a work of separation of 1.57 J/m² for this one", "ZrSiSe ends, before relaxing and in one cell of its face, in Se, Zr at 1.0 Å"], "other_endings": [], "bonding": "shortest distance across 2.47 Å (Cu–Se, the film's atom first); contacts within 1.17 times their covalent radii and 0.7 Å of both atoms' shortest: Cu–Se 15.4 per nm² at 2.47 Å", "structure": {"cell_A": [[3.61, 0.0, 0.0], [0.0, 3.61, 0.0], [0.0, 0.0, 40.96]], "symbols": "Se Zr Si Si Zr Se Se Zr Si Si Zr Se Cu Cu Cu Cu Cu Cu Cu Cu Cu Cu Cu Cu Cu Cu", "substrate_atoms": 12, "positions_from_the_learned_potential_A": [[1.8, 0.0, 6.75], [3.61, 1.81, 7.88], [3.61, 0.0, 10.03], [1.8, 1.8, 10.03], [1.8, 0.0, 12.18], [0.0, 1.8, 13.21], [1.8, 0.0, 15.38], [0.0, 1.8, 16.41], [3.61, 0.0, 18.55], [1.8, 1.8, 18.55], [1.81, 3.61, 20.67], [0.0, 1.8, 21.76], [0.91, 0.91, 34.21], [0.91, 2.71, 32.52], [0.91, 0.91, 30.76], [0.92, 2.72, 29.04], [0.91, 0.92, 27.32], [0.92, 2.72, 25.59], [0.92, 0.9, 23.87], [2.72, 2.71, 34.21], [2.72, 0.91, 32.52], [2.72, 2.72, 30.76], [2.72, 0.91, 29.04], [2.72, 2.71, 27.32], [2.71, 0.9, 25.59], [2.71, 2.72, 23.87]], "relaxed_positions_A": [[1.8, 0.0, 6.75], [3.61, 1.81, 7.88], [3.61, 0.0, 10.03], [1.8, 1.8, 10.03], [1.8, 0.0, 12.18], [0.0, 1.8, 13.21], [1.8, 0.0, 15.38], [0.0, 1.8, 16.41], [3.61, 0.0, 18.57], [1.8, 1.8, 18.57], [1.8, 3.61, 20.68], [0.0, 1.81, 21.78], [0.91, 0.91, 34.3], [0.91, 2.71, 32.61], [0.91, 0.91, 30.85], [0.91, 2.72, 29.13], [0.91, 0.92, 27.39], [0.92, 2.72, 25.63], [0.92, 0.9, 23.89], [2.71, 2.71, 34.3], [2.71, 0.91, 32.61], [2.72, 2.72, 30.85], [2.72, 0.91, 29.13], [2.72, 2.71, 27.39], [2.71, 0.9, 25.63], [2.7, 2.73, 23.89]], "largest_force_eV_per_A": 0.019}, "notes_on_the_results": {"warnings": ["ZrSiSe has few states at its Fermi level, which its faces, strain or doping can therefore move, and it's calculated without spin–orbit coupling."]}, "run_times": ["structure search with the learned potential PET-MAD and D3 (26 atoms): 66 s on 16 vCPUs (AMD EPYC).", "r²SCAN+rVV10 relaxation of a slab in our DFT code, 3 runs (12 to 26 atoms): 19 to 107 s each on 16 vCPUs (Intel Xeon).", "r²SCAN+rVV10 single point of a slab in our DFT code, 3 runs (12 to 26 atoms): 28 to 421 s each on 16 vCPUs (Intel Xeon)."]}